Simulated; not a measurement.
{"formula": "C9H10CoO9", "space_group": "P-1", "property": "electric field gradients and quadrupole couplings", "method": {"name": "r²SCAN+U+rVV10 (U = 2.3 eV on Co)", "program": "dft", "known_error": "In our tests on 74 crystals, none a known magnet or with a U, 83 quadrupole couplings lay typically 10% from the measured ones, but small ones can be far off, and in four salts with nearly degenerate d orbitals Fe's Mössbauer splittings were mostly 1.6 to 3 times too large."}, "notes": ["The gradients are for atoms at rest. Vzz is the tensor's principal value of largest size. A coupling is the size of eQVzz/h, for the isotope's tabulated quadrupole moment Q (Stone, IAEA, INDC(NDS)-0833, 2021). A site's number counts its element's sites in the structure's order.", "The gradients are those of the magnetic state, whose order, uneven filling of the orbitals or slight distortion can give a site a gradient or an asymmetry that the structure's symmetry forbids. Where it makes a site's atoms differ, the largest is given. An NQR line leaves out the hyperfine field of that order, which would split it.", "Our tests had no ²H. Where water or a CH₃, NH₃ or NH₄ group turns, a measured coupling is an average, and can be far smaller.", "The remaining notes are on the crystal's structure and ground state.", "In our tests on oxides, the gap in r²SCAN with a U missed measured ones by 0.5 eV on average, and was about as often too wide as too narrow.", "r²SCAN+U+rVV10 can choose the wrong magnetic order, or give one to a crystal that really has none."], "caution": "Some of these results are doubtful; see the notes after them.", "values": {"sites": {"Co1": {"Vzz_1e21_V_per_m2": 9.95, "asymmetry": 0.4, "Vzz_axis": "at 58° to its shortest bond (to O)", "isotope": "59Co", "quadrupole_coupling_size_MHz": 101, "highest_NQR_line_MHz": 21.3}, "Co2": {"Vzz_1e21_V_per_m2": 10.2, "asymmetry": 0.59, "Vzz_axis": "at 58° to its shortest bond (to O)", "isotope": "59Co", "quadrupole_coupling_size_MHz": 104, "highest_NQR_line_MHz": 21.5}, "H1": {"Vzz_1e21_V_per_m2": 2.89, "asymmetry": 0.06, "isotope": "2H", "quadrupole_coupling_size_MHz": 0.2, "highest_NQR_line_MHz": 0.153}, "H2": {"Vzz_1e21_V_per_m2": 3.24, "asymmetry": 0.12, "isotope": "2H", "quadrupole_coupling_size_MHz": 0.224, "highest_NQR_line_MHz": 0.174}, "H3": {"Vzz_1e21_V_per_m2": 3.28, "asymmetry": 0.09, "isotope": "2H", "quadrupole_coupling_size_MHz": 0.227, "highest_NQR_line_MHz": 0.175}, "H4": {"Vzz_1e21_V_per_m2": 2.5, "asymmetry": 0.06, "isotope": "2H", "quadrupole_coupling_size_MHz": 0.173, "highest_NQR_line_MHz": 0.132}, "H5": {"Vzz_1e21_V_per_m2": 3.31, "asymmetry": 0.04, "isotope": "2H", "quadrupole_coupling_size_MHz": 0.229, "highest_NQR_line_MHz": 0.174}, "H6": {"Vzz_1e21_V_per_m2": 2.85, "asymmetry": 0.03, "isotope": "2H", "quadrupole_coupling_size_MHz": 0.197, "highest_NQR_line_MHz": 0.149}, "H7": {"Vzz_1e21_V_per_m2": 2.46, "asymmetry": 0.1, "isotope": "2H", "quadrupole_coupling_size_MHz": 0.17, "highest_NQR_line_MHz": 0.131}, "H8": {"Vzz_1e21_V_per_m2": 2.91, "asymmetry": 0.04, "isotope": "2H", "quadrupole_coupling_size_MHz": 0.201, "highest_NQR_line_MHz": 0.153}, "H9": {"Vzz_1e21_V_per_m2": 3.19, "asymmetry": 0.12, "isotope": "2H", "quadrupole_coupling_size_MHz": 0.22, "highest_NQR_line_MHz": 0.172}, "H10": {"Vzz_1e21_V_per_m2": 3.36, "asymmetry": 0.12, "isotope": "2H", "quadrupole_coupling_size_MHz": 0.232, "highest_NQR_line_MHz": 0.181}, "C1": {"Vzz_1e21_V_per_m2": 3.91, "asymmetry": 0.34}, "C2": {"Vzz_1e21_V_per_m2": 2.78, "asymmetry": 0.14}, "C3": {"Vzz_1e21_V_per_m2": 3.59, "asymmetry": 0.06}, "C4": {"Vzz_1e21_V_per_m2": 2.9, "asymmetry": 0.31}, "C5": {"Vzz_1e21_V_per_m2": 3.59, "asymmetry": 0.38}, "C6": {"Vzz_1e21_V_per_m2": 3.32, "asymmetry": 0.03}, "C7": {"Vzz_1e21_V_per_m2": 3.6, "asymmetry": 0.81}, "C8": {"Vzz_1e21_V_per_m2": 2.2, "asymmetry": 0.61}, "C9": {"Vzz_1e21_V_per_m2": 2.27, "asymmetry": 0.35}, "O1": {"Vzz_1e21_V_per_m2": -11.1, "asymmetry": 0.68, "isotope": "17O", "quadrupole_coupling_size_MHz": 6.87, "highest_NQR_line_MHz": 1.92}, "O2": {"Vzz_1e21_V_per_m2": -11.8, "asymmetry": 0.89, "isotope": "17O", "quadrupole_coupling_size_MHz": 7.33, "highest_NQR_line_MHz": 1.97}, "O3": {"Vzz_1e21_V_per_m2": 9.79, "asymmetry": 0.79, "isotope": "17O", "quadrupole_coupling_size_MHz": 6.06, "highest_NQR_line_MHz": 1.66}, "O4": {"Vzz_1e21_V_per_m2": -10.5, "asymmetry": 0.99, "isotope": "17O", "quadrupole_coupling_size_MHz": 6.47, "highest_NQR_line_MHz": 1.72}, "O5": {"Vzz_1e21_V_per_m2": -10.4, "asymmetry": 0.99, "isotope": "17O", "quadrupole_coupling_size_MHz": 6.46, "highest_NQR_line_MHz": 1.71}, "O6": {"Vzz_1e21_V_per_m2": 12.8, "asymmetry": 0.16, "isotope": "17O", "quadrupole_coupling_size_MHz": 7.9, "highest_NQR_line_MHz": 2.36}, "O7": {"Vzz_1e21_V_per_m2": -11.8, "asymmetry": 0.79, "isotope": "17O", "quadrupole_coupling_size_MHz": 7.29, "highest_NQR_line_MHz": 2.0}, "O8": {"Vzz_1e21_V_per_m2": -14.4, "asymmetry": 0.22, "isotope": "17O", "quadrupole_coupling_size_MHz": 8.9, "highest_NQR_line_MHz": 2.64}, "O9": {"Vzz_1e21_V_per_m2": -13.2, "asymmetry": 0.6, "isotope": "17O", "quadrupole_coupling_size_MHz": 8.17, "highest_NQR_line_MHz": 2.31}}}, "structure": {"cell": {"a": 6.81, "b": 7.143, "c": 12.407, "alpha": 76.38, "beta": 88.75, "gamma": 65.26}, "sites": [["Co", "1a", 0, 0, 0], ["Co", "1e", 0.5, 0.5, 0], ["H", "2i", -0.0169, 0.3079, 0.6322], ["H", "2i", 0.0185, 0.3311, 0.2315], ["H", "2i", 0.0756, 0.0921, 0.2269], ["H", "2i", 0.0966, 0.6155, 0.0382], ["H", "2i", 0.1138, 0.6844, 0.9016], ["H", "2i", 0.1628, 0.2915, 0.4558], ["H", "2i", 0.168, 0.7847, 0.6459], ["H", "2i", 0.2489, 0.8078, 0.3744], ["H", "2i", 0.4333, 0.8654, 0.8832], ["H", "2i", 0.4628, 0.2832, 0.1981], ["C", "2i", 0.1532, 0.2594, 0.8327], ["C", "2i", 0.1515, 0.282, 0.6303], ["C", "2i", 0.251, 0.2742, 0.5318], ["C", "2i", 0.2661, 0.2599, 0.7275], ["C", "2i", 0.3999, 0.7809, 0.1705], ["C", "2i", 0.4165, 0.7839, 0.3723], ["C", "2i", 0.4358, 0.7512, 0.5784], ["C", "2i", 0.4667, 0.2443, 0.5298], ["C", "2i", 0.4844, 0.2251, 0.7266], ["O", "2i", -0.0037, 0.4258, 0.8422], ["O", "2i", 0.0358, 0.7796, 0.7555], ["O", "2i", 0.1585, 0.687, 0.976], ["O", "2i", 0.1976, 0.899, 0.1515], ["O", "2i", 0.2169, 0.0812, 0.904], ["O", "2i", 0.2296, 0.787, 0.5713], ["O", "2i", 0.4533, 0.2741, 0.1209], ["O", "2i", 0.4571, 0.2854, 0.335], ["O", "2i", 0.4836, 0.3364, 0.888]], "relaxed_in": "r²SCAN+U+rVV10 (U = 2.3 eV on Co)", "starting_structure": "a measured one from the Crystallography Open Database"}, "ground_state": {"method": "r²SCAN+U+rVV10", "program": "dft", "energy_above_hull_meV_per_atom": 111, "magnetic_order": "ferrimagnetic"}, "notes_on_the_results": {"notes": ["By Löwdin's projections, Co1's d orbitals hold 7.22 electrons, and dxy + dx²−y² − (dxz + dyz)/2 − dz² is +0.37, with z along the axis of Vzz; Co2's d orbitals hold 7.21 electrons, and dxy + dx²−y² − (dxz + dyz)/2 − dz² is +0.37, with z along the axis of Vzz. These counts move charge from anions to cations, so they compare only between sites with like neighbours, and to about 0.03 electron. A positive imbalance makes Vzz more positive, but uneven p orbitals, which aren't counted, often outweigh it.", "Where the asymmetry is near 1, Vzz's sign and axis say little.", "The remaining notes are on the crystal's structure and ground state.", "Its opposed Co moments are equal, as in an antiferromagnet, and it counts as ferrimagnetic only because no symmetry relates their sites.", "The electrons with a U may settle in several states, and this is the lowest that a search found in this cell."]}, "run_times": {"this_property": ["r²SCAN+U+rVV10 single point with electric field gradients (58 atoms, 80 k-points, spin-polarised): 71 s on 16 vCPUs (AMD EPYC).", "r²SCAN+U+rVV10 single point (58 atoms, 80 k-points, spin-polarised): 4.5 min on 16 vCPUs (Intel Xeon).", "Together these used 92 vCPU-minutes."]}}